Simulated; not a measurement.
{"formula": "Tl2CuAuCl6", "space_group": "I4/mmm", "property": "band gap", "method": {"name": "HSE06, without phonons or spin–orbit coupling, but for the values that name the coupling", "program": "dft", "known_error": "In our tests on 80 compounds of Cu or Ag, HSE06 missed the measured gap by 0.35 eV on average, and was usually too narrow."}, "notes": ["HSE06's band edges were sought on its k-mesh, at points where the ground state's bands lie at or near their edges, and where its own levels pointed to a narrower gap. So a place that symmetry doesn't fix is usually taken from those bands, and is only rough.", "The change that spin–orbit coupling makes to the gap is from HSE06 made self-consistent with it.", "In our tests on five halides of Tl or Pb, HSE06's gap with the coupling was 0.4 to 1.0 eV narrower than the measured one.", "Coordinates of k are in the reciprocal axes of the conventional cell.", "The remaining notes are on the crystal's structure and ground state.", "r²SCAN binds monovalent Cu in halides too weakly against divalent Cu and the metal, by 0.3 to 0.5 eV for each Cu atom in our tests against measurement. So it makes the real CuCl, CuBr and CuI unstable, and halides with less Cu too stable.", "The ground state's two gaps alone don't show whether spin–orbit coupling has inverted the bands."], "caution": "Some of these results are doubtful; see the notes after them.", "structure": {"cell": {"a": 6.913, "c": 10.37}, "sites": [["Tl", "4d", 0, 0.5, 0.25], ["Cu", "2a", 0, 0, 0], ["Au", "2b", 0, 0, 0.5], ["Cl", "4e", 0, 0, 0.2124], ["Cl", "8h", 0.2589, 0.2589, 0]], "relaxed_in": "r²SCAN+rVV10", "starting_structure": "a calculated one from the Alexandria database"}, "values": {"band_gap_eV": 0.48, "gap_type": "indirect", "valence_top_at": "near k = (0.33, 0, 0)", "conduction_bottom_at": "near k = (0.5, 0, 0)", "least_direct_gap_eV": 0.6, "least_direct_gap_at": "near k = (0.44, 0, 0)", "band_gap_with_spin_orbit_eV": 0.53, "least_direct_gap_with_spin_orbit_eV": 0.65}, "ground_state": {"method": "r²SCAN+rVV10", "program": "dft", "energy_above_hull_meV_per_atom": 6, "band_gap_eV": 0.06, "band_gap_with_spin_orbit_eV": 0.09, "magnetic_order": "none"}, "notes_on_the_results": {"notes": ["At their nearest, the two edges' k-points lie 0.16 Å⁻¹ apart.", "In so narrow a gap the coupling may have inverted the bands, which this calculation doesn't check."]}, "run_times": {"this_property": ["HSE06 single point with band energies, 3 runs (10 atoms, 75 k-points): from 13 s (bands at 4 k-points) to 55 s (bands at 11 k-points) on 16 vCPUs, summing to 1.8 min.", "HSE06 single point (10 atoms, 75 k-points): 28 s on 16 vCPUs (Intel Xeon).", "HSE06+SOC single point with band energies, 3 runs (10 atoms, 75 k-points): from 2.4 min (bands at 4 k-points) to 2.9 min (bands at 11 k-points) on 32 vCPUs (Intel Xeon), summing to 7.8 min.", "Together these used 4.8 vCPU-hours."]}}